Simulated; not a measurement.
{"formula": "Cs2UO2Br4", "space_group": "P2_1/c", "property": "effective masses", "method": {"name": "r²SCAN+rVV10 without spin–orbit coupling or phonons, as the bare bands' conductivity masses, averaged over each edge's carriers at 300 K", "program": "The DFT code and BoltzTraP2 26.3.1"}, "notes": ["A carrier's mass is the harmonic mean over directions.", "The distance to the next band is the least at one k-point, among the states within 0.1 eV of the edge.", "A density-of-states mass gives the effective density of states at 300 K, and can lie under the conductivity mass where a band isn't parabolic.", "Values are capped at 50 mₑ. A heavier mass is only rough, and the interpolation's noise can make it far too light.", "In reality an actinide's 5f bands are much changed by spin–orbit coupling and by correlation, which are left out, so the figures for any edge that is made of them are only a rough guide.", "Coordinates of k are in the reciprocal axes of the conventional cell.", "The remaining notes are on the crystal's structure and ground state.", "Where empty 5f levels set the gap, that in r²SCAN+rVV10 can be far narrower than a hybrid functional's, and we haven't tested it against measurement.", "With spin–orbit coupling a gap in r²SCAN+rVV10 is usually too narrow, so it needn't be nearer the real one than the gap without."], "caution": "Some of these results are doubtful; see the notes after them.", "structure": {"cell": {"a": 6.372, "b": 9.68, "c": 9.862, "beta": 104.24}, "sites": [["Cs", "4e", 0.3258, 0.1186, 0.6628], ["U", "2a", 0, 0, 0], ["O", "4e", 0.2134, 0.1002, 0.963], ["Br", "4e", 0.1571, 0.0602, 0.2869], ["Br", "4e", 0.2576, 0.7404, 0.5279]], "relaxed_in": "r²SCAN+rVV10", "starting_structure": "a measured one from the Crystallography Open Database"}, "values": {"electron_mass_mₑ": "over 50", "electron_masses_by_direction_mₑ": {"at 12° from the normal to the bc plane": "over 50", "along b": "over 50", "at 12° from c": "over 50"}, "electron_density_of_states_mass_mₑ": 36, "effective_density_of_conduction_states_at_300_K_per_cm3": 5.5e+21, "conduction_bottom_at": "Γ", "distance_to_the_next_conduction_band_eV": 0.0, "hole_mass_mₑ": 7.7, "hole_masses_by_direction_mₑ": {"along b": 4.8, "at 5° from the normal to the ab plane": 7.4, "at 5° from a": 20}, "hole_density_of_states_mass_mₑ": 7.1, "effective_density_of_valence_states_at_300_K_per_cm3": 4.8e+20, "valence_top_at": "zone-boundary point k = (0.5, 0, 0)", "distance_to_the_next_valence_band_eV": 0.0}, "ground_state": {"method": "r²SCAN+rVV10", "program": "dft", "energy_above_hull_meV_per_atom": 0, "magnetic_order": "none"}, "notes_on_the_results": {"notes": ["The conduction band comes within 0.02 eV of its bottom at the zone-boundary point k = (0.5, 0, 0) too.", "Electrons, whose edge lies at Γ: 2000 mₑ at 12° from the normal to the bc plane, 3700 along b and 6300 at 12° from c, with a harmonic mean of 3200. Their band comes within 0.02 eV of that edge at the zone-boundary point k = (0.5, 0, 0), where the gap counts as direct. Their density-of-states mass, with all bands and valleys, is 36.2 mₑ. At the edge's own wavevector, the next band lies 0.01 eV higher. Among the states within 0.1 eV of the edge, that vertical distance falls to zero.", "With spin–orbit coupling the conduction bottom is at the zone-boundary point k = (0, 0.5, 0.5), so the electrons' masses may differ from these.", "A check of the slopes at some points suggests that the interpolation makes the holes about 10% too heavy."], "on_the_method": {"known_error": "We have no test on bands as narrow as its electrons' and holes', whose masses depend strongly on the functional, and whose real carriers often hop as small polarons."}}, "run_times": {"this_property": ["r²SCAN+rVV10 single point with band energies, 5 runs (18 atoms, 20 k-points): from 28 s (bands at 38 k-points) to 75 s (bands at 320 k-points) on 16 vCPUs (AMD EPYC), summing to 4.5 min.", "BoltzTraP2, band interpolation and Boltzmann transport (18 atoms, 16 bands, 388 irreducible k-points): 5 s on 4 vCPUs (Intel Xeon).", "Together these used 73 vCPU-minutes."]}}